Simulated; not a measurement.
{"formula": "Mg2VPt9", "space_group": "P4/mmm", "property": "relaxed structure and formation energy", "method": {"name": "r²SCAN", "program": "our DFT code", "known_error": "On magnetic metals in our tests, it missed measured formation enthalpies by 0.08 eV per atom and volumes by 2% on average. Its competing phases and elements may have used any of our builds. Put on one zero, their energies agreed within 0.13 meV per atom in nine of ten, but about one magnetic run in fifty ended in another state."}, "notes": ["A learned potential took the relaxation's first steps, and DFT finished it. No distortion of lower symmetry was looked for, except any that an order of spins or orbitals brings, so the crystal may be unstable against one.", "The values with spin–orbit coupling rest on a further run, with no atom moved and the spins started along c. All the others leave it out. In our tests on six compounds, our DFT code and VASP differed by 0.01 eV per atom on average in the coupling's effect on the formation energy.", "The hull is built from a list of measured and predicted phases of these elements, in the same method. Most of those were relaxed by a learned potential and then loosely by DFT, which in a few left the potential's cell as it was.", "In our tests the cohesive energies of 22 transition metals missed by 0.4 eV per atom on average, and a compound carries its elements' errors in proportion.", "The states at the Fermi level are averaged over about 0.1 eV.", "A label such as Pt1 counts that element's sites, in the structure's order.", "The formation energy is relative to hcp Mg, bcc V and fcc Pt.", "Our list of phases has no other structure of this formula, so none was compared.", "A non-collinear magnetic order, of which none was calculated, may be lower.", "r²SCAN can give a metal moments that are too large, or that the real one lacks, and can choose the wrong order."], "caution": "Some of these results are doubtful; see the notes after them.", "values": {"formation_energy_eV_per_atom": -0.617, "energy_above_hull_meV_per_atom": 0, "cohesive_energy_eV_per_atom": 5.55, "band_gap_eV": 0.0, "states_at_fermi_level_per_eV_per_atom": 0.84, "unenhanced_sommerfeld_coefficient_mJ_per_K2_per_mol_of_atoms": 1.99, "density_g_per_cm3": 17.15, "volume_Å3_per_atom": 14.97, "magnetic_order": "antiferromagnetic", "kind_of_order_is_decided_in_this_method": false, "net_moment_μB_per_formula_unit": 0.0, "formation_energy_with_spin_orbit_eV_per_atom": -0.594, "band_gap_with_spin_orbit_eV": 0.0, "states_at_fermi_level_with_spin_orbit_per_eV_per_atom": 0.87, "dimensions_of_bonding": 3, "is_polar": false, "nearest_neighbours_Å": {"Pt–Pt": 2.72, "V–Pt": 2.72, "Mg–Pt": 2.75}, "neighbours": {"Mg": "12 Pt (4 at 2.75, 4 at 2.77 and 4 at 2.83 Å) [cuboctahedron]", "V": "12 Pt (8 at 2.72 and 4 at 2.77 Å) [cuboctahedron]", "Pt1": "8 Pt at 2.72 Å and 4 V at 2.77 Å [cuboctahedron]", "Pt2": "4 Mg at 2.75 Å and 8 Pt (4 at 2.77 and 4 at 2.78 Å) [cuboctahedron]", "Pt3": "4 Mg at 2.77 Å and 8 Pt (4 at 2.78 and 4 at 2.80 Å) [cuboctahedron]", "Pt4": "2 V at 2.72 Å, 8 Pt (2 at 2.72, 4 at 2.77 and 2 at 2.80 Å) and 2 Mg at 2.83 Å [cuboctahedron]"}, "shortest_distances_of_other_pairs_Å": {"Mg–Mg": 3.87, "V–V": 3.91, "Mg–V": 3.93}, "lowest_mixture_of_other_formulas": [{"formula": "Mg4VPt15", "space_group": "P4/mmm", "share_of_atoms": 0.556, "formation_energy_eV_per_atom": -0.62, "structure_is_by_analogy": true}, {"formula": "MgVPt6", "space_group": "P4/mmm", "share_of_atoms": 0.444, "formation_energy_eV_per_atom": -0.613, "structure_is_from": "Alexandria"}], "energy_above_that_mixture_meV_per_atom": 0}, "structure": {"cell": {"a": 3.912, "c": 11.741}, "sites": [["Mg", "2g", 0, 0, 0.3351], ["V", "1a", 0, 0, 0], ["Pt", "1c", 0.5, 0.5, 0], ["Pt", "2e", 0, 0.5, 0.5], ["Pt", "2h", 0.5, 0.5, 0.3314], ["Pt", "4i", 0, 0.5, 0.1612]], "relaxed_in": "r²SCAN", "before_relaxation": {"source": "a calculated one from the Alexandria database", "space_group": "P4/mmm", "cell": {"a": 3.943, "c": 11.821}, "sites": [["Mg", "2g", 0, 0, 0.3348], ["V", "1a", 0, 0, 0], ["Pt", "1c", 0.5, 0.5, 0], ["Pt", "2e", 0, 0.5, 0.5], ["Pt", "2h", 0.5, 0.5, 0.331], ["Pt", "4i", 0, 0.5, 0.16]]}}, "notes_on_the_results": {"notes": ["The relaxed crystal is itself among the listed phases, one from Alexandria.", "The magnetic order is undecided, since the lowest states are too close to rank with confidence."]}, "run_times": {"relaxation_and_ground_state": ["The learned potential PET-OMat, first guess at the structure, which DFT may not use (12 atoms): 13 s on 4 vCPUs (AMD EPYC).", "Our DFT code, r²SCAN single point, 3 runs (12 atoms): from 15 s (256 k-points, light settings) to 24 s (256 k-points, spin-polarised, light settings) on 4 vCPUs (AMD EPYC), summing to 60 s.", "Our DFT code, r²SCAN single point, 11 runs (spin-polarised): from 9 s (12 atoms, 512 k-points, light settings) to 2.1 min (48 atoms, 128 k-points, light settings) on 16 vCPUs (AMD EPYC), summing to 5.8 min.", "Our DFT code, r²SCAN relaxation, 3 runs (spin-polarised): from 15 s (12 atoms, 196 k-points, 5 steps) to 27 s (24 atoms, 100 k-points, 4 steps) on 16 vCPUs (AMD EPYC), summing to 57 s.", "Our DFT code, r²SCAN single point with band energies (24 atoms, 400 k-points, bands at 65 k-points, spin-polarised): 59 s on 16 vCPUs (AMD EPYC).", "Our DFT code, r²SCAN single point with density of states (24 atoms, 64 k-points, 512-point k-mesh for the density of states, spin-polarised): 33 s on 16 vCPUs (AMD EPYC).", "Our DFT code, r²SCAN+SOC single point with density of states (24 atoms, 64 k-points, 512-point k-mesh for the density of states): 2.0 min on 16 vCPUs (AMD EPYC).", "Together these used 2.8 vCPU-hours."]}}